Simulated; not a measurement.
{"formula": "NH4Br", "space_group": "P4/nmm", "property": "orbital make-up of the electronic states", "method": {"name": "r²SCAN+rVV10, with Löwdin's projections of the states", "program": "our DFT code", "known_error": "In our tests on 61 crystals, our DFT code and VASP agreed within 0.05 eV on a centre and 1 point on a share nine times in ten, but another choice of orbitals often changes a share by 10 to 60% of itself, and typically moves a centre by 0.1 eV, or by 0.3 for an early metal's d and 0.7 for a metal's p."}, "notes": ["Our DFT code projects the states on free atoms' orbitals, made orthogonal by Löwdin's method, and our own script averages over energy, so counts and shares are approximate.", "A shell's centre is the mean energy of the middle 80% of its filled states, over all its element's atoms, and its marks are the means around their 10% and 90% points. Its count includes its share of the bonds, so a formally empty shell has one too.", "What a shell has below the lowest energy that is counted, as in the 2s bands of N, O and F, is left out, so its count can be short.", "Energies are from the valence-band top, and states are counted down to −12 eV. A shell may have gaps between its marks, so its centre is a mean and needn't be a level. Weight in a distant band can pull a mark far out, and the centre too.", "The shares of the highest filled and the lowest empty state are means over any states that are degenerate with them. Those within 0.3 eV can differ, since a flatter band nearby can outweigh that state.", "These states are calculated without spin–orbit coupling, which would split Br 4p.", "The remaining notes are on the crystal's structure and ground state.", "In a crystal of molecules, the gap in r²SCAN+rVV10 was typically 35 to 45% narrower than by G₀W₀ in our tests."], "caution": "Some of these results are doubtful; see the notes after them.", "values": {"filled_shells": {"N 2p": {"electrons_per_atom": 4.2, "centre_eV": -7.72, "lower_mark_eV": -7.9, "upper_mark_eV": -6.8}, "H 1s": {"electrons_per_atom": 0.5, "centre_eV": -7.72, "lower_mark_eV": -7.9, "upper_mark_eV": -6.0}, "Br 4p": {"electrons_per_atom": 5.7, "centre_eV": -0.74, "lower_mark_eV": -1.4, "upper_mark_eV": -0.2}}, "shares_within_0.3_eV_of_the_valence_band_top_percent": {"Br 4p": 96, "N 2p": 2, "H 1s": 1, "the rest": 1}, "shares_within_0.3_eV_of_the_conduction_band_bottom_percent": {"H 1s": 57, "Br 4p": 3, "the rest": 40}, "shares_of_the_highest_filled_state_percent": {"Br 4p": 98, "H 1s": 1, "the rest": 1}, "shares_of_the_lowest_empty_state_percent": {"H 1s": 58, "Br 4p": 1, "the rest": 41}}, "structure": {"origin_choice": 2, "cell": {"a": 5.664, "c": 4.016}, "sites": [["N", "2a", 0.75, 0.25, 0], ["H", "8i", 0.25, 0.601, 0.1482], ["Br", "2c", 0.25, 0.25, 0.4785]], "relaxed_in": "r²SCAN+rVV10", "starting_structure": "a calculated one from the Materials Project"}, "ground_state": {"method": "r²SCAN+rVV10", "program": "our DFT code", "energy_above_hull_meV_per_atom": 0, "magnetic_order": "none"}, "notes_on_the_results": {"notes": ["The rest of the states lies in shells that aren't named, such as most elements' outer s, or in no orbital, as between the atoms. At the conduction-band bottom it is so large that the named shells are a poor description."]}, "run_times": {"this_property": ["Our DFT code, r²SCAN+rVV10 single point with density of states (12 atoms, 150 k-points, 1,400-point k-mesh for the density of states): 4 s on 16 vCPUs (AMD EPYC)."]}}